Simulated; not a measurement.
{"formula": "ScMg3", "space_group": "P4/mmm", "property": "Bader charges", "method": {"name": "r²SCAN, with Bader's analysis of the density", "program": "our DFT code", "known_error": "In our tests on over 100 crystals, our DFT code's and VASP's mean charges of an element differed by 0.01 e in the median, and by about 0.3 e at most, in perchlorates, where our DFT code's match a calculation with all the electrons."}, "notes": ["Sites are numbered by element in the order of the structure's list, and are given only where an element's atoms differ by 0.05 e or more.", "A Bader charge is not an oxidation state: in a salt it's usually smaller, and in an alloy it also counts how the atoms share the space.", "Our own script averages the atoms' charges, and gives any maximum of the density on a bond between two like atoms of a non-metal or metalloid to those atoms.", "Electrons between the atoms, as in an electride, count as an atom's unless the density has a maximum there."], "values": {"mean_charges_e": {"Sc": 0.86, "Mg": -0.29}, "charges_of_unlike_sites_e": {"Mg1": -0.13, "Mg2": -0.36}, "mean_basin_volumes_Å3": {"Sc": 18.8, "Mg": 24.2}}, "structure": {"cell": {"a": 4.854, "c": 3.873}, "sites": [["Sc", "1a", 0, 0, 0], ["Mg", "1c", 0.5, 0.5, 0], ["Mg", "2e", 0, 0.5, 0.5]], "relaxed_in": "r²SCAN", "starting_structure": "a calculated one from the Alexandria database"}, "ground_state": {"method": "r²SCAN", "program": "our DFT code", "energy_above_hull_meV_per_atom": 0, "magnetic_order": "none"}, "run_times": {"this_property": ["Our DFT code, r²SCAN single point with Bader charges (4 atoms, 2,304 k-points): 16 s on 4 vCPUs (Intel Xeon)."]}}